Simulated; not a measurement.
{"material": "amorphous Sn₆₀In₄₀ oxide", "family": "amorphous oxide semiconductors", "design": {"base": "In", "second": "Sn", "second_percent": 60, "third": null, "third_percent": 0, "fourth": null, "fourth_percent": 0}, "nominal_atomic_percent": {"In": 14.29, "O": 64.29, "Sn": 21.43}, "method": "One cell of this glass, which learned potentials quenched from the melt and DFT then relaxed. One cell's values scatter about the glass's. Springs kept the hot anions from pairing. So fast a quench leaves more disorder than a real glass has, and the composition may really crystallise or unmix. VASP then calculated the cells in r²SCAN+rVV10 at one k-point, without spin. A cell counts as relaxed if no force is over 0.15 eV/Å. A learned potential proposes how the ions follow a strain or a field, and directions in which it slides are pinned. That can leave one cell's modulus a fifth too high. The moduli are Voigt's averages, an upper bound. Neighbours are counted within 1.32 times the cation's usual distance to its three nearest anions, and their means are over the cations. The mean bond length averages each kind of bond's median. The formation energy is from the elements' crystals and molecules, whose runs had their own cutoff and k-meshes, with no correction. The electrons' responses are plain r²SCAN's. The spectrum is of independent electrons on a finer mesh, with the empty bands raised by HSE06's shift. Tauc's line is fitted where α is 30,000 to 200,000 per cm, and no gap is given where it ends well below the cells' lowest transitions. The index is at 633 nm, from ε∞ in a finite field, with that spectrum's dispersion.", "check_against_measurements": {"summary": "Against measurements on dense films and bulk glasses of oxides and oxynitrides, this method's mean error, and its root-mean-square error in a change, were: density 1% low and 5% (45 cases); Young's modulus 18% low and 21% (29 cases); index 1% high and 3% (34 cases); dielectric constant κ 3% low and 37% (76 cases); Tauc gap 13% low and 23% (31 cases, and 1 with no value). Over amorphous materials of all sorts, they were 1% high and 2% for 50 bond lengths, and 1% high and 13% for 53 coordination numbers. No formation energy or thermal conductivity was compared.", "properties": {"density": {"bar": "met", "least_change_taken_as_resolved": "12%"}, "Young's modulus": {"bar": "missed, with an error in a change of 21% (23% among films), against a bar of 11% and 64% for predicting no change", "least_change_taken_as_resolved": "26%"}, "refractive index": {"bar": "missed, with an error in a change of 4.1% among films, against a bar of 3.5% and 19% for predicting no change", "least_change_taken_as_resolved": "7%"}, "dielectric constant κ": {"bar": "missed, with an error in a change of 37% (45% among films), against a bar of 15% and 90% for predicting no change", "least_change_taken_as_resolved": "57%"}, "mean bond length": {"bar": "missed, with an error in a change of 2.7% among films, against a bar of 2% and 22% for predicting no change", "least_change_taken_as_resolved": "4%"}, "mean coordination number": {"bar": "missed, with an error in a change of 13% (15% among films), against a bar of 10% and 69% for predicting no change", "least_change_taken_as_resolved": "17%"}}}, "atoms_in_the_cell": {"In": 14, "O": 63, "Sn": 21}, "density_g_per_cm3": 6.782, "youngs_modulus_gpa": 134.579, "mean_coordination": 5.714, "mean_bond_length_angstrom": 2.096, "formation_energy_ev_per_atom": -1.771, "bulk_modulus_gpa": 118.745, "shear_modulus_gpa": 51.322, "failures": [], "structure_from_the_learned_potential": {"cubic_cell_side_angstrom": 10.772, "positions_angstrom": {"In": [[7.684, 4.772, 0.64], [1.828, 0.209, 6.569], [1.833, 2.178, 10.704], [4.784, 3.207, 10.0], [7.708, 7.849, 3.233], [2.04, 0.247, 2.807], [9.809, 9.911, 5.4], [4.515, 8.965, 0.776], [10.383, 3.196, 5.947], [7.657, 4.617, 3.93], [4.544, 5.636, 6.064], [1.514, 6.921, 8.198], [7.457, 1.244, 5.0], [2.696, 5.883, 0.527]], "O": [[5.781, 8.488, 2.419], [0.905, 7.424, 6.276], [8.918, 7.927, 5.925], [3.594, 2.709, 0.901], [6.015, 5.637, 4.643], [6.484, 2.715, 3.371], [8.008, 10.437, 6.281], [9.01, 1.201, 1.575], [2.92, 2.188, 3.748], [7.198, 0.038, 3.313], [9.188, 6.312, 3.475], [9.906, 9.461, 10.295], [6.794, 2.598, 6.411], [0.212, 3.779, 4.01], [1.407, 2.26, 6.524], [0.474, 4.654, 7.463], [4.175, 3.396, 6.49], [8.901, 7.915, 1.314], [0.028, 2.815, 9.851], [1.033, 1.978, 1.931], [1.085, 10.099, 4.756], [4.907, 10.355, 10.029], [7.293, 10.3, 0.607], [4.586, 5.239, 10.616], [1.074, 0.466, 9.781], [1.544, 5.394, 9.695], [2.07, 8.764, 9.069], [3.478, 0.599, 7.746], [8.276, 1.119, 9.351], [9.495, 1.655, 4.529], [1.082, 7.509, 0.68], [9.327, 2.387, 7.478], [10.693, 10.593, 7.285], [6.368, 8.541, 4.842], [8.483, 4.167, 9.492], [3.388, 5.772, 7.799], [2.347, 4.898, 5.459], [6.448, 2.901, 0.618], [10.096, 6.731, 8.733], [0.42, 10.06, 1.811], [0.768, 7.196, 3.798], [9.215, 9.275, 3.467], [4.502, 7.869, 9.607], [2.814, 10.163, 0.948], [2.925, 2.98, 9.06], [1.383, 5.076, 2.005], [3.376, 9.625, 3.708], [5.985, 4.296, 8.55], [5.97, 6.949, 7.254], [3.023, 9.073, 6.558], [5.271, 0.725, 5.157], [8.709, 3.809, 2.298], [5.897, 1.691, 8.742], [6.793, 5.904, 2.263], [3.699, 7.221, 1.691], [3.789, 7.019, 4.579], [9.024, 4.84, 5.645], [9.711, 5.653, 0.435], [7.187, 6.529, 10.219], [5.76, 9.932, 7.569], [4.997, 0.671, 2.201], [4.016, 4.572, 2.943], [7.77, 8.821, 8.733]], "Sn": [[4.962, 6.438, 3.011], [6.97, 1.273, 1.704], [10.076, 2.469, 2.733], [5.512, 6.215, 9.095], [5.351, 9.998, 3.807], [3.93, 9.431, 8.379], [7.538, 2.936, 8.27], [4.553, 2.614, 2.673], [2.243, 8.263, 4.844], [8.874, 7.643, 10.008], [4.973, 1.642, 6.89], [9.239, 9.941, 1.531], [10.665, 6.581, 2.004], [10.417, 4.758, 9.407], [7.116, 8.599, 6.721], [2.394, 3.88, 7.341], [1.183, 9.434, 0.011], [10.198, 1.073, 8.784], [2.13, 4.129, 3.668], [6.794, 10.53, 9.349], [10.162, 6.486, 5.315]]}}, "structure_relaxed_by_dft": {"cubic_cell_side_angstrom": 10.775, "positions_angstrom": {"In": [[7.691, 4.775, 0.643], [1.824, 0.208, 6.574], [1.837, 2.182, 10.703], [4.793, 3.215, 10.002], [7.716, 7.847, 3.245], [2.035, 0.241, 2.806], [9.81, 9.921, 5.396], [4.513, 8.968, 0.779], [10.388, 3.191, 5.952], [7.655, 4.611, 3.935], [4.551, 5.648, 6.07], [1.517, 6.934, 8.203], [7.456, 1.248, 4.999], [2.701, 5.876, 0.524]], "O": [[5.787, 8.49, 2.417], [0.906, 7.42, 6.277], [8.917, 7.924, 5.919], [3.597, 2.718, 0.899], [6.012, 5.624, 4.645], [6.478, 2.72, 3.37], [8.006, 10.443, 6.279], [9.011, 1.202, 1.589], [2.914, 2.2, 3.752], [7.199, 0.035, 3.312], [9.197, 6.304, 3.484], [9.906, 9.474, 10.299], [6.798, 2.596, 6.415], [0.215, 3.782, 4.017], [1.406, 2.258, 6.541], [0.465, 4.659, 7.458], [4.175, 3.394, 6.491], [8.906, 7.917, 1.314], [0.033, 2.818, 9.844], [1.03, 1.971, 1.923], [1.087, 10.103, 4.757], [4.906, 10.357, 10.035], [7.293, 10.305, 0.602], [4.599, 5.243, 10.621], [1.076, 0.467, 9.785], [1.543, 5.395, 9.695], [2.075, 8.771, 9.078], [3.477, 0.593, 7.75], [8.279, 1.113, 9.345], [9.504, 1.644, 4.526], [1.084, 7.513, 0.672], [9.331, 2.382, 7.478], [10.692, 10.584, 7.29], [6.366, 8.542, 4.847], [8.483, 4.17, 9.492], [3.387, 5.781, 7.803], [2.35, 4.91, 5.467], [6.463, 2.897, 0.605], [10.091, 6.737, 8.732], [0.419, 10.048, 1.818], [0.778, 7.197, 3.794], [9.219, 9.275, 3.472], [4.51, 7.869, 9.606], [2.815, 10.171, 0.949], [2.934, 2.982, 9.063], [1.382, 5.08, 2.01], [3.378, 9.627, 3.709], [5.994, 4.306, 8.54], [5.975, 6.962, 7.257], [3.022, 9.064, 6.563], [5.262, 0.723, 5.158], [8.711, 3.807, 2.301], [5.9, 1.695, 8.75], [6.799, 5.909, 2.264], [3.698, 7.22, 1.689], [3.792, 7.022, 4.579], [9.014, 4.829, 5.655], [9.72, 5.643, 0.441], [7.197, 6.533, 10.22], [5.762, 9.94, 7.567], [4.994, 0.673, 2.197], [4.02, 4.58, 2.932], [7.764, 8.826, 8.74]], "Sn": [[4.966, 6.444, 3.01], [6.966, 1.273, 1.703], [10.085, 2.473, 2.737], [5.526, 6.217, 9.096], [5.353, 9.999, 3.811], [3.934, 9.432, 8.378], [7.543, 2.935, 8.269], [4.547, 2.616, 2.673], [2.243, 8.262, 4.842], [8.877, 7.659, 10.007], [4.972, 1.64, 6.896], [9.241, 9.946, 1.541], [10.671, 6.588, 2.004], [10.416, 4.763, 9.408], [7.122, 8.605, 6.725], [2.395, 3.888, 7.348], [1.18, 9.44, 0.011], [10.203, 1.069, 8.786], [2.135, 4.147, 3.676], [6.789, 10.536, 9.353], [10.167, 6.475, 5.327]]}}, "run_times": ["melt and quench on the learned potential PET-MAD-S 1.6, 6 runs (98 atoms): 6,487 to 17,999 s each on 4 vCPUs (AMD EPYC).", "r²SCAN+rVV10 relaxation in VASP, 6 runs (98 atoms): 391 to 2,190 s each on 16 vCPUs (AMD EPYC, Intel Xeon).", "r²SCAN response to a field in VASP, 4 runs (98 atoms): 2,115 to 4,206 s each on 16 vCPUs (AMD EPYC).", "r²SCAN+rVV10 force constants in VASP, 4 runs (98 atoms): 833 to 1,812 s each on 16 vCPUs (AMD EPYC, Intel Xeon).", "r²SCAN+rVV10 elastic constants in VASP, 6 runs (98 atoms): 1,360 to 2,869 s each on 16 vCPUs (AMD EPYC, Intel Xeon).", "HSE06 levels in VASP, 4 runs (98 atoms): 225 to 320 s each on 16 vCPUs (AMD EPYC, Intel Xeon).", "r²SCAN optical spectrum in VASP, 4 runs (98 atoms): 1,188 to 1,958 s each on 16 vCPUs (AMD EPYC, Intel Xeon)."]}